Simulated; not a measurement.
{"formula": "C24H8O6", "space_group": "P2_1/c", "property": "effective masses", "method": {"name": "r²SCAN+rVV10 without spin–orbit coupling or phonons, as the bare bands' conductivity masses, averaged over each edge's carriers at 300 K", "program": "The DFT code and BoltzTraP2 26.3.1"}, "notes": ["A carrier's mass is the harmonic mean over directions.", "The distance to the next band is the least at one k-point, among the states within 0.1 eV of the edge.", "A density-of-states mass gives the effective density of states at 300 K, and can lie under the conductivity mass where a band isn't parabolic."], "caution": "Some of these results are doubtful; see the notes after them.", "structure": {"cell": {"a": 3.656, "b": 18.827, "c": 10.668, "beta": 94.98}, "sites": [["C", "4e", -0.0074, 0.1949, 0.0671], ["C", "4e", 0.0673, 0.5749, 0.5154], ["C", "4e", 0.1317, 0.6476, 0.5271], ["C", "4e", 0.1281, 0.0483, 0.0961], ["C", "4e", 0.1982, 0.5254, 0.6144], ["C", "4e", 0.1858, 0.17, 0.1756], ["C", "4e", 0.2566, 0.0969, 0.192], ["C", "4e", 0.3216, 0.2205, 0.2717], ["C", "4e", 0.3883, 0.6225, 0.1038], ["C", "4e", 0.3891, 0.5482, 0.7263], ["C", "4e", 0.4788, 0.0001, 0.6815], ["C", "4e", 0.4584, 0.072, 0.302], ["H", "4e", 0.0592, 0.7513, 0.4436], ["H", "4e", 0.285, 0.6687, 0.6098], ["H", "4e", 0.3217, 0.019, 0.5973], ["H", "4e", 0.4424, 0.604, 0.7433], ["O", "4e", 0.1861, 0.6087, 0.0118], ["O", "4e", 0.2742, 0.2161, 0.767], ["O", "4e", 0.4745, 0.6939, 0.1234]], "relaxed_in": "r²SCAN+rVV10", "starting_structure": "a measured one from the Crystallography Open Database"}, "values": {"electron_mass_mₑ": 1.8, "electron_masses_by_direction_mₑ": {"at 19° from [101]": 1.0, "along b": 2.8, "at 33° from [10−1]": 2.9}, "electron_density_of_states_mass_mₑ": 1.7, "effective_density_of_conduction_states_at_300_K_per_cm3": 5.6e+19, "conduction_bottom_at": "Γ", "distance_to_the_next_conduction_band_eV": 0.0, "hole_mass_mₑ": 5.2, "hole_masses_by_direction_mₑ": {"at 11° from [101]": 3.2, "along b": 5.3, "at 25° from a": 14}, "hole_density_of_states_mass_mₑ": 4.5, "effective_density_of_valence_states_at_300_K_per_cm3": 2.4e+20, "valence_top_at": "Γ", "distance_to_the_next_valence_band_eV": 0.0}, "ground_state": {"method": "r²SCAN+rVV10", "program": "dft", "energy_above_hull_meV_per_atom": 198, "magnetic_order": "none"}, "notes_on_the_results": {"notes": ["The remaining notes are on the crystal's structure and ground state.", "In our tests on crystals of molecules, so narrow a gap in r²SCAN+rVV10 was typically 25 to 40% narrower than HSE06's, which may itself be too narrow."], "on_the_method": {"known_error": "We have no test on crystals of molecules or on bands as narrow as its holes', whose masses depend strongly on the functional, and whose real carriers often hop as small polarons."}}, "run_times": {"this_property": ["r²SCAN+rVV10 single point with band energies, 5 runs (76 atoms, 14 k-points): from 10 s (bands at 34 k-points) to 2.4 min (bands at 320 k-points) on 16 vCPUs, summing to 6.9 min.", "BoltzTraP2, band interpolation and Boltzmann transport (76 atoms, 4 bands, 409 irreducible k-points): 3 s on 4 vCPUs (AMD EPYC).", "Together these used 1.9 vCPU-hours."]}}